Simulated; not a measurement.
{"material": "amorphous SiO₂/largely crystalline HfO₂ with an oxide layer of 75% Zr and 25% P", "family": "dipole layers between amorphous silica and largely crystalline hafnia", "design": {"dopant": "P", "codopant": "Zr", "share": 75}, "added_cations_1e14_per_cm2": {"P": 1.81, "Zr": 5.44}, "method": "Learned potentials made this structure. NEP89 quenched the two films, and PET-MAD relaxed them, and then, with every mass set to 25 u, melted the middle of the stack at 5000 K, held it at 3200 K for 4.5 ps, cooled it to 1400 K in 9 ps and then to 100 K, and relaxed it. r²SCAN at 500 eV (PAW, Γ point, dipole correction) then relaxed it for up to 12 steps, towards 0.12 eV/Å. Atoms tagged 0 stayed where the potentials put them, and those tagged 2 moved as one body. The undoped stacks' and crystalline oxides' values were calculated beforehand in the DFT code, with the same PAW files. A threshold shift is the vacuum step of a blank, which is the same stack with a layer of HfO₂, less this stack's. In trials with P alone, no chain of bonds joined the silica to the hafnia in 3 of 16 cells. The shift of such a cell is that of two separate faces with the oxide between them, and not of a bonded gate stack.", "check_against_measurements": "This method missed its check: for six elements, differences between mean shifts were 0.32 V off, where 0.25 was allowed and predicting no change gives 0.44. That supports a large change's direction, and not its size. The other quantities are unchecked. No measured shift was compared for P. No measured shift was compared for Zr.", "limits": "There is no silicon channel, gate metal or fixed charge, and the layer was put at the interface by hand. The potentials have no explicit long-range electrostatics. PET-MAD's energies favour large dipoles more than r²SCAN's do, so it probably exaggerates differences between layers. The slab's free faces can set its gap. The melt's height is fixed by an assumed volume for each oxide, which the added thickness mostly repeats.", "note": "This is one small glass. Its step scatters from glass to glass by 0.6 to 1.2 V, depending on the layer, so only the mean of many is a prediction. A state's shares are as the DFT code divides it among the atoms, and another division would give other shares.", "zero_of_the_shifts": "The blank only adds HfO₂ to HfO₂, which should shift nothing, yet its vacuum step lies 0.26 ± 0.05 V from that of the stack with no layer, for an unknown cause. So the zero of these shifts is unsure by about that much, and those from the blank were mostly more negative than the measured ones. This layer's mean shift is negative from the blank and positive from the stack with no layer, so the calculation doesn't show which way it moves a threshold.", "threshold_shift_of_all_cells_V": {"mean": -0.114, "standard_error": 0.075, "cells": 125, "mean_from_the_stack_with_no_layer": 0.138}, "r2SCAN": {"vacuum_step_hafnia_less_silica_eV": -0.347, "slab_gap_eV": 4.136, "highest_filled_state_shares": {"Si": 0.0, "O": 0.96, "Hf": 0.04, "Zr": 0.0, "P": 0.0}, "lowest_empty_state_shares": {"Si": 0.02, "O": 0.33, "Hf": 0.04, "Zr": 0.61, "P": 0.0}, "threshold_shift_V": -0.92, "largest_force_left_eV_per_angstrom": 0.079, "dopants": {"P": {"effective_coordination_number": 3.97, "oxygen_bond_angstrom": 1.539, "share_of_its_oxygens_on_Si": 0.25, "share_of_its_oxygens_on_Hf": 0.5}, "Zr": {"effective_coordination_number": 5.46, "oxygen_bond_angstrom": 2.092, "share_of_its_oxygens_on_Si": 0.4, "share_of_its_oxygens_on_Hf": 0.6}}, "Si_O_Si_bridges": 42, "oxygens_on_one_Si": 13, "O_O_bonds": 0}, "structure_from_the_learned_potentials": {"cell_angstrom": [10.5, 10.5, 29.0], "elements": "Si O Si O O O O O O Si O O Si O O O Si O O O Si O O O Si O O O O O Si O Si Si Si Si Si Si O O O O O Si Si O O O Si O O Si O Si Si O O Si O Si O O O O Si O O O O O Si O O O O Hf O O O O Hf O O Hf O Hf Hf O O O O O Hf O Hf O Hf O Hf Hf Hf O Hf O Hf O Hf O Hf O O Hf O O Hf O Hf O O O O O O Hf Hf Hf Hf O O O O Hf O O O O O O O O O Hf O O Zr O O O O Zr O Zr O O O Zr O O O O Zr P Zr O O O P O O", "tags": "1101011001111011100000001111101011110001110010010010100110011011100100011222211212221212111121121112121222112221121122111211122112222222111122121111111111111111111111111", "positions_angstrom": [[9.971, 1.502, 12.987], [8.376, 1.677, 16.873], [9.562, 9.841, 6.296], [0.608, 5.838, 10.66], [8.583, 8.67, 5.688], [10.419, 0.388, 11.843], [9.084, 2.607, 12.204], [3.155, 3.699, 7.851], [9.185, 4.072, 5.591], [4.431, 8.698, 15.691], [2.03, 10.005, 10.214], [2.904, 7.216, 11.928], [7.802, 7.482, 9.401], [2.905, 9.26, 7.584], [3.982, 8.193, 9.727], [5.732, 3.811, 9.477], [2.629, 8.871, 9.144], [1.441, 1.63, 7.286], [7.373, 2.01, 5.77], [2.531, 6.176, 7.301], [7.741, 3.559, 6.222], [5.068, 5.57, 7.58], [2.299, 7.861, 5.36], [6.284, 1.317, 8.042], [1.115, 9.848, 11.569], [1.347, 3.286, 9.631], [9.414, 7.499, 9.425], [7.295, 7.31, 13.135], [7.124, 9.94, 12.832], [8.574, 0.166, 7.313], [6.766, 8.53, 12.182], [7.752, 3.458, 7.878], [4.289, 7.441, 11.157], [6.763, 2.641, 8.917], [6.286, 5.055, 10.419], [7.529, 2.762, 11.812], [7.122, 0.737, 6.786], [2.515, 6.272, 5.683], [0.587, 4.054, 7.306], [5.124, 10.213, 15.096], [6.689, 2.226, 13.106], [3.032, 5.343, 9.694], [2.121, 0.061, 5.382], [1.067, 1.28, 5.718], [6.804, 6.796, 14.61], [4.037, 5.784, 5.206], [10.129, 0.573, 5.383], [1.438, 7.785, 9.109], [3.575, 5.255, 8.135], [0.416, 9.106, 6.808], [7.044, 4.322, 11.662], [7.108, 8.424, 6.387], [1.904, 4.37, 12.062], [5.492, 5.781, 6.02], [1.964, 9.177, 6.257], [7.32, 8.375, 10.654], [5.15, 8.438, 12.078], [1.657, 3.068, 8.023], [7.347, 8.009, 7.946], [1.765, 4.626, 10.463], [7.337, 5.944, 9.576], [6.373, 9.893, 6.227], [5.158, 6.069, 10.961], [9.113, 0.877, 14.248], [0.314, 7.368, 10.146], [0.985, 2.749, 5.008], [1.237, 5.369, 5.135], [7.387, 2.088, 10.32], [6.233, 7.219, 5.754], [6.572, 4.59, 5.694], [0.334, 4.105, 5.706], [0.455, 8.315, 11.506], [4.397, 9.611, 19.846], [2.459, 8.249, 22.171], [0.696, 3.315, 23.986], [4.208, 7.135, 22.458], [5.953, 5.728, 21.972], [9.215, 6.584, 18.108], [4.273, 9.571, 17.137], [7.712, 0.508, 23.923], [6.156, 0.101, 19.859], [4.204, 3.319, 23.984], [0.702, 0.506, 23.929], [4.202, 1.884, 22.46], [8.628, 3.991, 15.885], [0.708, 7.132, 22.464], [9.343, 5.43, 19.859], [7.7, 3.318, 23.982], [0.722, 4.452, 19.855], [8.036, 6.845, 15.706], [7.318, 1.755, 20.305], [2.435, 6.602, 18.529], [9.45, 4.468, 23.559], [1.11, 1.691, 20.07], [7.859, 8.231, 17.487], [2.446, 0.472, 21.974], [0.605, 7.8, 18.42], [3.026, 8.874, 14.758], [1.022, 2.782, 18.386], [2.45, 4.467, 23.559], [2.748, 0.48, 19.771], [5.952, 3.0, 22.164], [9.761, 0.221, 16.209], [4.2, 5.759, 23.926], [0.698, 1.882, 22.457], [4.214, 8.567, 23.986], [3.924, 8.086, 18.54], [0.356, 7.016, 20.229], [5.953, 4.469, 23.553], [7.707, 8.568, 23.984], [5.958, 8.252, 22.163], [5.453, 3.491, 14.332], [0.99, 4.257, 15.921], [9.451, 5.728, 21.978], [2.687, 5.19, 19.909], [7.39, 9.441, 18.95], [9.461, 9.72, 23.555], [9.461, 8.25, 22.171], [4.172, 6.901, 20.326], [4.345, 1.749, 20.376], [0.887, 6.781, 16.603], [0.712, 8.564, 23.992], [9.811, 9.116, 17.547], [6.102, 6.092, 19.894], [6.03, 3.0, 19.425], [7.703, 1.884, 22.453], [5.961, 9.717, 23.554], [5.954, 7.297, 18.262], [2.862, 1.466, 18.033], [5.955, 0.475, 21.972], [7.699, 5.76, 23.931], [7.708, 7.135, 22.458], [4.204, 0.508, 23.928], [2.449, 2.996, 22.174], [9.456, 0.474, 21.968], [2.444, 5.724, 21.976], [2.119, 10.052, 12.858], [7.417, 4.516, 19.923], [2.036, 9.175, 18.884], [2.647, 5.448, 14.399], [0.702, 5.757, 23.936], [2.459, 9.717, 23.56], [7.837, 6.948, 20.394], [9.45, 3.002, 22.166], [2.543, 5.514, 16.547], [0.768, 9.87, 14.989], [3.809, 3.343, 15.757], [2.546, 4.141, 18.118], [2.766, 0.92, 14.937], [1.553, 6.188, 12.941], [3.753, 7.292, 16.529], [6.962, 0.417, 14.546], [5.738, 7.864, 15.178], [5.641, 1.288, 18.235], [10.332, 6.135, 13.94], [4.381, 1.194, 16.595], [4.67, 4.495, 19.691], [6.161, 5.321, 14.513], [5.99, 1.994, 15.535], [7.836, 9.698, 16.002], [2.332, 3.236, 14.239], [2.154, 10.106, 14.424], [9.874, 5.651, 15.77], [3.959, 3.12, 13.155], [6.934, 3.559, 17.646], [0.444, 1.488, 17.027], [8.333, 3.173, 17.154], [0.777, 2.201, 13.577], [9.432, 3.596, 18.22]]}, "structure_after_r2SCAN": {"cell_angstrom": [10.5, 10.5, 29.0], "elements": "Si O Si O O O O O O Si O O Si O O O Si O O O Si O O O Si O O O O O Si O Si Si Si Si Si Si O O O O O Si Si O O O Si O O Si O Si Si O O Si O Si O O O O Si O O O O O Si O O O O Hf O O O O Hf O O Hf O Hf Hf O O O O O Hf O Hf O Hf O Hf Hf Hf O Hf O Hf O Hf O Hf O O Hf O O Hf O Hf O O O O O O Hf Hf Hf Hf O O O O Hf O O O O O O O O O Hf O O Zr O O O O Zr O Zr O O O Zr O O O O Zr P Zr O O O P O O", "tags": "1101011001111011100000001111101011110001110010010010100110011011100100011222211212221212111121121112121222112221121122111211122112222222111122121111111111111111111111111", "positions_angstrom": [[10.284, 1.53, 12.813], [8.8, 1.591, 16.649], [9.562, 9.841, 6.296], [0.73, 5.808, 10.702], [8.583, 8.67, 5.688], [10.631, 0.404, 11.664], [9.399, 2.664, 12.048], [3.155, 3.699, 7.851], [9.185, 4.072, 5.591], [4.855, 8.662, 15.412], [2.189, 9.971, 10.111], [3.091, 7.315, 11.846], [7.949, 7.392, 9.307], [2.905, 9.26, 7.584], [4.166, 8.152, 9.641], [5.789, 3.748, 9.514], [2.767, 8.799, 9.12], [1.441, 1.63, 7.286], [7.373, 2.01, 5.77], [2.531, 6.176, 7.301], [7.741, 3.559, 6.222], [5.068, 5.57, 7.58], [2.299, 7.861, 5.36], [6.284, 1.317, 8.042], [1.28, 9.815, 11.452], [1.367, 3.273, 9.629], [9.567, 7.337, 9.271], [7.641, 7.157, 12.903], [7.533, 9.824, 12.698], [8.574, 0.166, 7.313], [7.07, 8.443, 12.072], [7.752, 3.458, 7.878], [4.498, 7.454, 11.101], [6.814, 2.611, 8.913], [6.404, 5.008, 10.392], [7.832, 2.743, 11.68], [7.122, 0.737, 6.786], [2.515, 6.272, 5.683], [0.587, 4.054, 7.306], [5.515, 10.186, 14.822], [7.036, 2.106, 12.932], [3.1, 5.328, 9.695], [2.121, 0.061, 5.382], [1.067, 1.28, 5.718], [7.19, 6.696, 14.411], [4.037, 5.784, 5.206], [10.129, 0.573, 5.383], [1.598, 7.693, 9.111], [3.575, 5.255, 8.135], [0.416, 9.106, 6.808], [7.242, 4.277, 11.591], [7.108, 8.424, 6.387], [2.111, 4.324, 12.028], [5.492, 5.781, 6.02], [1.964, 9.177, 6.257], [7.565, 8.334, 10.533], [5.444, 8.404, 11.986], [1.657, 3.068, 8.023], [7.347, 8.009, 7.946], [1.851, 4.585, 10.46], [7.426, 5.875, 9.488], [6.373, 9.893, 6.227], [5.286, 6.026, 10.936], [9.486, 0.869, 14.078], [0.424, 7.309, 10.104], [0.985, 2.749, 5.008], [1.237, 5.369, 5.135], [7.614, 2.066, 10.211], [6.233, 7.219, 5.754], [6.572, 4.59, 5.694], [0.334, 4.105, 5.706], [0.543, 8.325, 11.403], [4.916, 9.545, 19.55], [3.026, 8.191, 21.845], [1.263, 3.257, 23.66], [4.775, 7.077, 22.131], [6.521, 5.67, 21.646], [9.747, 6.444, 17.76], [4.732, 9.522, 16.866], [8.28, 0.45, 23.596], [6.666, 0.044, 19.552], [4.771, 3.261, 23.658], [1.27, 0.448, 23.602], [4.769, 1.826, 22.133], [9.091, 3.853, 15.546], [1.275, 7.074, 22.138], [9.882, 5.332, 19.556], [8.267, 3.26, 23.656], [1.252, 4.372, 19.538], [8.415, 6.73, 15.503], [7.863, 1.686, 19.975], [2.984, 6.528, 18.261], [10.018, 4.41, 23.233], [1.636, 1.633, 19.786], [8.341, 8.138, 17.236], [3.014, 0.414, 21.648], [1.146, 7.748, 18.129], [3.429, 8.836, 14.502], [1.54, 2.717, 18.09], [3.017, 4.409, 23.233], [3.267, 0.406, 19.482], [6.519, 2.942, 21.838], [10.184, 0.135, 16.017], [4.768, 5.701, 23.599], [1.265, 1.824, 22.131], [4.782, 8.509, 23.66], [4.454, 8.014, 18.256], [0.887, 6.945, 19.91], [6.52, 4.411, 23.227], [8.275, 8.51, 23.658], [6.526, 8.194, 21.836], [5.816, 3.426, 14.105], [1.454, 4.159, 15.732], [10.018, 5.67, 21.652], [3.243, 5.107, 19.612], [7.883, 9.355, 18.69], [10.028, 9.662, 23.229], [10.029, 8.192, 21.844], [4.74, 6.839, 20.019], [4.887, 1.682, 20.06], [1.412, 6.698, 16.36], [1.28, 8.506, 23.665], [10.278, 9.02, 17.312], [6.655, 6.022, 19.582], [6.565, 2.931, 19.135], [8.271, 1.826, 22.127], [6.528, 9.659, 23.228], [6.463, 7.218, 17.946], [3.323, 1.412, 17.758], [6.523, 0.417, 21.646], [8.266, 5.702, 23.605], [8.275, 7.077, 22.132], [4.772, 0.45, 23.601], [3.016, 2.938, 21.848], [10.024, 0.416, 21.641], [3.012, 5.666, 21.65], [2.361, 10.015, 12.669], [7.967, 4.441, 19.624], [2.555, 9.113, 18.598], [3.071, 5.391, 14.188], [1.269, 5.699, 23.61], [3.027, 9.659, 23.233], [8.396, 6.883, 20.044], [10.017, 2.944, 21.839], [3.054, 5.437, 16.297], [1.16, 9.768, 14.828], [4.224, 3.288, 15.496], [3.099, 4.057, 17.846], [3.135, 0.867, 14.702], [1.842, 6.186, 12.892], [4.227, 7.25, 16.247], [7.379, 0.366, 14.367], [6.167, 7.852, 14.877], [6.134, 1.224, 17.935], [10.675, 6.167, 13.9], [4.825, 1.13, 16.343], [5.217, 4.434, 19.398], [6.489, 5.252, 14.365], [6.407, 1.956, 15.326], [8.257, 9.613, 15.794], [2.706, 3.176, 14.001], [2.519, 10.052, 14.22], [10.287, 5.554, 15.714], [4.327, 3.079, 12.904], [7.417, 3.537, 17.349], [0.884, 1.378, 16.807], [8.797, 3.098, 16.853], [1.137, 2.148, 13.363], [9.925, 3.558, 17.873]]}, "run_times": ["melt and quench of 2 cells with the learned potential PET-MAD, 64 runs (169 atoms): 2,249 to 5,240 s each on 4 vCPUs (AMD EPYC, Intel Xeon).", "r²SCAN relaxation, 126 runs (169 atoms): 118 to 813 s each on 16 vCPUs (AMD EPYC, Intel Xeon).", "HSE06 single point, 3 runs (169 atoms): 500 to 731 s each on 16 vCPUs (AMD EPYC)."]}